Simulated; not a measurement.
{"formula": "Ca2Pt3Sn", "space_group": "R-3m", "property": "Bader charges", "method": {"name": "r²SCAN, with Bader's analysis of the density", "program": "our DFT code", "known_error": "In our tests on over 100 crystals, our DFT code's and VASP's mean charges of an element differed by 0.01 e in the median, and by about 0.3 e at most, in perchlorates, where our DFT code's match a calculation with all the electrons."}, "notes": ["A Bader charge is not an oxidation state: in a salt it's usually smaller, and in an alloy it also counts how the atoms share the space.", "Our own script averages the atoms' charges, and gives any maximum of the density on a bond between two like atoms of a non-metal or metalloid to those atoms.", "Electrons between the atoms, as in an electride, count as an atom's unless the density has a maximum there.", "The values leave out spin–orbit coupling."], "structure": {"cell": {"a": 5.66, "c": 12.925}, "sites": [["Ca", "6c", 0, 0, 0.3759], ["Pt", "9d", 0.5, 0, 0.5], ["Sn", "3a", 0, 0, 0]], "relaxed_in": "r²SCAN", "starting_structure": "a calculated one from the Alexandria database"}, "values": {"mean_charges_e": {"Ca": 1.4, "Pt": -1.05, "Sn": 0.36}, "mean_basin_volumes_Å3": {"Ca": 13.3, "Pt": 24.4, "Sn": 19.8}}, "ground_state": {"method": "r²SCAN", "program": "our DFT code", "energy_above_hull_meV_per_atom": 39, "magnetic_order": "none"}, "run_times": {"this_property": ["Our DFT code, r²SCAN single point with Bader charges (6 atoms, 9×9×9 k-mesh): 18 s on 4 vCPUs (AMD EPYC)."]}}